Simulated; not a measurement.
{"formula": "YOF", "space_group": "Fddd", "property": "large polarons", "method": {"name": "r²SCAN, by Fröhlich's model and Feynman's solution of it, from the band masses, the Born charges and the vibrations at Γ", "program": "dft", "known_error": "In our tests on six simple semiconductors and halides, the electrons' coupling lay within 20% of the value that follows from measurements in five (listed by Devreese, arXiv:cond-mat/0004497) and was half of it in CuCl (whose measured phonon we took from memory), and holes, edges of d or f bands and compounds of Pb, Bi or Po weren't tested."}, "notes": ["The remaining notes are on the crystal's structure and ground state.", "The gap in r²SCAN is typically 20 to 30% too narrow, by our tests."], "caution": "Some of these results are doubtful; see the notes after them.", "values": {"electron_frohlich_coupling": null, "electron_polaron_binding_meV": null, "electron_polaron_mass_m_e": null, "hole_frohlich_coupling": null, "hole_polaron_binding_meV": null, "hole_polaron_mass_m_e": null, "mean_longitudinal_polar_phonon_meV": null}, "structure": {"origin_choice": 2, "cell": {"a": 7.367, "b": 8.742, "c": 10.716}, "sites": [["Y", "16f", 0.125, 0.4248, 0.125], ["O", "16g", 0.125, 0.125, 0.4919], ["F", "16c", 0, 0, 0]], "relaxed_in": "r²SCAN", "starting_structure": "a calculated one from the Open Quantum Materials Database"}, "ground_state": {"method": "r²SCAN", "program": "dft", "energy_above_hull_meV_per_atom": 64, "magnetic_order": "none"}, "notes_on_the_results": {"notes": ["A vibration at Γ is imaginary, at 104i cm⁻¹, so the crystal would distort. That vibration's kinetic energy is 75% F and 22% Y. The model can't be solved with that vibration. ε∞, which doesn't depend on the vibrations, is 3.06.", "The remaining notes are on the crystal's structure and ground state.", "The crystal lies 64 meV per atom above another structure of this formula, a measured one (COD 2106385) in space group R-3m."]}, "run_times": {"this_property": ["r²SCAN DFPT Γ-point phonons, permittivity and Born charges with their ground state (12 atoms, 4×4×4 k-mesh, further k-points of its own for the field's response): 20 s on 16 vCPUs (AMD EPYC).", "r²SCAN single point with band energies, 6 runs (12 atoms, 4×4×4 k-mesh): from 6 s (bands at 1 k-point) to 12 s (bands at 99 k-points) on 4 vCPUs (AMD EPYC), summing to 56 s.", "Together these used 9.1 vCPU-minutes."]}}